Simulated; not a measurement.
{"material": "amorphous SiO₂/largely crystalline HfO₂ with an oxide layer of 75% Ho and 25% Gd", "family": "dipole layers between amorphous silica and largely crystalline hafnia", "design": {"dopant": "Ho", "codopant": "Gd", "share": 25}, "added_cations_1e14_per_cm2": {"Gd": 1.81, "Ho": 5.44}, "method": "Learned potentials made this structure. NEP89 quenched the two films, and PET-MAD relaxed them, and then, with every mass set to 25 u, melted the middle of the stack at 5000 K, held it at 3200 K for 4.5 ps, cooled it to 1400 K in 9 ps and then to 100 K, and relaxed it. r²SCAN in VASP at 420 eV (PAW, Γ point, dipole correction) then relaxed it for up to 12 steps, towards 0.12 eV/Å. Atoms tagged 0 stayed where the potentials put them, and those tagged 2 moved as one body. A threshold shift is the vacuum step of a blank, which is the same stack with a layer of HfO₂, less this stack's. The learned potential is poor for open 4f shells, so it melted Y in place of Gd, and only the DFT relaxation tells the two apart. There Gd is trivalent, with its 4f electrons held in the core, so their levels are left out of the gap. The learned potential is poor for open 4f shells, so it melted Y in place of Ho, and only the DFT relaxation tells the two apart. There Ho is trivalent, with its 4f electrons held in the core, so their levels are left out of the gap. Our DFT code has no PAW file of Eu, Gd or Yb with 4f in the core, so VASP calculated these cells. The undoped ones are our DFT code's.", "check_against_measurements": "This method missed its check: for six elements, differences between mean shifts were 0.32 V off, where 0.25 was allowed and predicting no change gives 0.44. That supports a large change's direction, and not its size. The other quantities are unchecked. Measured with Gd alone, in other stacks: about −0.35 V from a cap of unknown dose, though +0.11 V without the gate's silicon overlayer (Caraveo-Frescas et al., Applied Physics Letters, 2012). No measured shift was compared for Ho.", "limits": "There is no silicon channel, gate metal or fixed charge, and the layer was put at the interface by hand. The potentials have no explicit long-range electrostatics. PET-MAD's energies favour large dipoles more than r²SCAN's do, so it probably exaggerates differences between layers. The slab's free faces can set its gap. The melt's height is fixed by an assumed volume for each oxide, which the added thickness mostly repeats.", "note": "This is one small glass. Its step scatters from glass to glass by 0.6 to 1.2 V, depending on the layer, so only the mean of many is a prediction. A state's shares are of its weight inside VASP's PAW spheres, and another division would give other shares.", "caution": "Some of these results are doubtful; see the notes after them.", "zero_of_the_shifts": "The blank only adds HfO₂ to HfO₂, which should shift nothing, yet its vacuum step lies 0.26 ± 0.05 V from that of the stack with no layer, for an unknown cause. So the zero of these shifts is unsure by about that much, and those from the blank were mostly more negative than the measured ones. This layer's mean shift is negative from the blank and positive from the stack with no layer, so the calculation doesn't show which way it moves a threshold.", "threshold_shift_of_all_cells_V": {"mean": -0.245, "standard_error": 0.076, "cells": 127, "mean_from_the_stack_with_no_layer": 0.015}, "r2SCAN": {"vacuum_step_hafnia_less_silica_eV": -1.129, "slab_gap_eV": 4.088, "highest_filled_state_shares": {"O": 0.94, "Si": 0.0, "Hf": 0.01, "Ho": 0.04, "Gd": 0.02}, "lowest_empty_state_shares": {"O": 0.15, "Si": 0.0, "Hf": 0.84, "Ho": 0.01, "Gd": 0.0}, "threshold_shift_V": -0.464, "largest_force_left_eV_per_angstrom": 0.635, "dopants": {"Gd": {"effective_coordination_number": 5.1, "oxygen_bond_angstrom": 2.292, "share_of_its_oxygens_on_Si": 0.45, "share_of_its_oxygens_on_Hf": 0.45}, "Ho": {"effective_coordination_number": 5.25, "oxygen_bond_angstrom": 2.26, "share_of_its_oxygens_on_Si": 0.32, "share_of_its_oxygens_on_Hf": 0.68}}, "Si_O_Si_bridges": 43, "oxygens_on_one_Si": 10, "O_O_bonds": 0}, "structure_from_the_learned_potentials": {"cell_angstrom": [10.5, 10.5, 29.0], "elements": "O O O Si O O Si O O Si Si Si O O Si Si O Si O Si O Si Si Si O O Si O Si O O O Si Si O O Si O O Si O O Si O O O O O O O O O O Si O Si Si O O Si O O O O O O O O Si O O O O O O O Hf Hf Hf Hf Hf Hf O Hf O Hf O O O O Hf O Hf O O O Hf O O Hf O O O O O O Hf Hf O O O O Hf Hf O O O O O O O O O O Hf O O O O O Hf Hf Hf Hf O Hf O Hf O O O O O Hf Ho O O O O O Ho O O O Ho Ho Gd O O O Gd Ho Ho O", "tags": "10010000100000111011110111110010001010000100001011110011000110000111010121122221211111121222112222112211111121212121211121222121221122221212122111111111111111111111", "positions_angstrom": [[1.638, 0.069, 13.196], [1.394, 6.51, 7.358], [8.62, 4.161, 5.1], [9.761, 7.634, 11.033], [8.257, 10.079, 8.64], [5.277, 7.773, 5.572], [3.845, 8.242, 6.14], [9.301, 0.424, 6.538], [4.851, 8.248, 10.134], [4.896, 7.31, 8.85], [1.675, 0.043, 8.726], [8.517, 4.153, 8.228], [9.757, 8.275, 7.272], [2.667, 0.768, 7.689], [7.906, 10.157, 10.209], [7.314, 1.724, 12.242], [5.634, 1.962, 12.141], [6.628, 7.547, 6.426], [4.447, 5.901, 9.552], [2.488, 0.316, 11.858], [4.132, 1.976, 9.862], [5.065, 6.631, 13.761], [4.367, 3.67, 6.143], [5.266, 9.357, 11.229], [8.784, 8.971, 10.908], [10.044, 10.286, 16.27], [7.211, 3.99, 10.6], [1.255, 7.936, 14.93], [2.022, 5.938, 5.975], [6.277, 7.185, 7.993], [6.279, 10.198, 10.266], [3.202, 4.806, 6.008], [3.911, 0.792, 6.678], [8.727, 9.536, 7.189], [6.404, 2.956, 9.603], [3.847, 7.892, 7.744], [0.259, 7.354, 13.729], [3.892, 2.138, 5.72], [4.679, 3.568, 7.732], [0.535, 7.675, 8.078], [0.061, 2.708, 6.269], [7.812, 3.319, 11.992], [7.195, 4.681, 5.77], [7.486, 8.92, 6.358], [1.434, 8.998, 8.322], [0.747, 5.16, 5.258], [9.26, 7.775, 14.381], [3.81, 9.864, 5.897], [10.476, 7.282, 9.589], [8.181, 1.041, 11.025], [6.12, 9.038, 12.527], [2.988, 1.872, 12.145], [7.202, 4.192, 7.308], [10.064, 4.243, 5.92], [6.66, 6.919, 13.974], [4.75, 5.503, 11.104], [5.148, 2.332, 8.661], [7.341, 6.294, 5.709], [0.371, 0.977, 8.525], [4.257, 2.502, 11.394], [1.914, 0.115, 10.343], [2.702, 7.331, 5.386], [9.688, 4.899, 7.371], [8.979, 2.593, 8.345], [5.714, 4.137, 5.292], [8.89, 6.464, 11.681], [6.346, 5.197, 11.23], [8.346, 4.7, 9.708], [9.943, 1.676, 7.393], [4.469, 6.628, 12.219], [5.21, 1.019, 7.674], [3.91, 10.01, 11.837], [9.96, 0.858, 23.9], [10.009, 5.315, 16.448], [9.888, 1.947, 19.754], [1.211, 3.251, 21.884], [2.963, 4.669, 22.365], [1.21, 2.006, 23.472], [8.216, 7.251, 23.475], [8.874, 3.583, 16.378], [6.462, 4.67, 22.364], [8.116, 3.1, 19.723], [4.309, 7.85, 14.566], [9.978, 5.698, 18.613], [10.38, 2.853, 15.265], [3.067, 7.922, 16.02], [8.405, 1.874, 17.496], [8.222, 8.5, 21.892], [0.401, 7.962, 12.222], [1.212, 5.779, 22.085], [9.963, 9.915, 22.378], [1.214, 8.5, 21.892], [9.923, 0.495, 18.288], [3.142, 1.997, 19.431], [9.966, 8.547, 23.854], [2.962, 8.549, 23.848], [8.212, 2.004, 23.47], [2.96, 3.301, 23.84], [6.4, 1.981, 19.279], [6.532, 0.614, 17.545], [9.961, 3.3, 23.845], [4.711, 0.53, 22.081], [9.989, 4.413, 20.251], [6.44, 8.886, 20.139], [6.503, 4.341, 20.317], [2.965, 4.364, 20.264], [4.809, 3.27, 19.746], [2.765, 0.378, 18.257], [4.714, 5.783, 22.077], [10.013, 7.125, 20.157], [6.459, 3.3, 23.836], [1.024, 7.088, 18.043], [2.96, 9.917, 22.374], [4.51, 8.636, 19.634], [2.967, 6.106, 23.893], [8.111, 9.942, 18.31], [8.214, 0.527, 22.086], [4.06, 7.81, 17.798], [9.942, 9.726, 20.151], [2.887, 9.824, 20.127], [2.961, 0.86, 23.896], [2.85, 5.924, 16.226], [1.21, 0.528, 22.087], [4.709, 3.257, 21.881], [6.461, 9.918, 22.373], [2.838, 2.467, 15.222], [6.463, 6.107, 23.892], [2.961, 7.28, 20.066], [8.218, 3.251, 21.884], [8.214, 5.78, 22.081], [8.373, 8.44, 19.712], [1.188, 8.262, 19.812], [4.71, 2.006, 23.466], [4.715, 7.253, 23.471], [9.962, 6.105, 23.897], [9.963, 4.666, 22.369], [1.117, 9.612, 18.259], [1.214, 7.252, 23.476], [4.799, 10.351, 18.404], [6.464, 8.549, 23.845], [1.167, 4.398, 18.253], [4.713, 8.505, 21.889], [6.459, 0.86, 23.894], [1.247, 3.028, 19.673], [5.282, 4.136, 16.046], [8.374, 4.401, 18.233], [2.944, 10.201, 16.193], [4.729, 5.164, 14.311], [4.034, 4.098, 11.425], [0.28, 5.725, 13.796], [1.382, 4.497, 15.364], [7.576, 0.948, 13.598], [7.421, 4.213, 15.262], [5.49, 2.009, 16.41], [4.413, 0.877, 14.938], [10.072, 8.126, 16.527], [7.393, 9.248, 14.134], [6.247, 10.073, 15.822], [8.674, 7.301, 18.043], [4.702, 4.43, 18.127], [1.072, 0.98, 15.134], [8.278, 5.58, 13.471], [2.963, 5.771, 18.479], [1.156, 1.646, 17.891]]}, "structure_after_r2SCAN": {"cell_angstrom": [10.5, 10.5, 29.0], "elements": "O O O Si O O Si O O Si Si Si O O Si Si O Si O Si O Si Si Si O O Si O Si O O O Si Si O O Si O O Si O O Si O O O O O O O O O O Si O Si Si O O Si O O O O O O O O Si O O O O O O O Hf Hf Hf Hf Hf Hf O Hf O Hf O O O O Hf O Hf O O O Hf O O Hf O O O O O O Hf Hf O O O O Hf Hf O O O O O O O O O O Hf O O O O O Hf Hf Hf Hf O Hf O Hf O O O O O Hf Ho O O O O O Ho O O O Ho Ho Gd O O O Gd Ho Ho O", "tags": "10010000100000111011110111110010001010000100001011110011000110000111010121122221211111121222112222112211111121212121211121222121221122221212122111111111111111111111", "positions_angstrom": [[1.746, -0.186, 13.142], [1.394, 6.51, 7.358], [8.62, 4.161, 5.1], [9.63, 7.462, 10.928], [8.257, 10.079, 8.64], [5.277, 7.773, 5.572], [3.845, 8.242, 6.14], [9.301, 0.424, 6.538], [4.743, 8.263, 10.114], [4.896, 7.31, 8.85], [1.675, 0.043, 8.726], [8.517, 4.153, 8.228], [9.757, 8.275, 7.272], [2.667, 0.768, 7.689], [7.872, 10.078, 10.197], [7.29, 1.672, 12.291], [5.623, 1.95, 12.104], [6.628, 7.547, 6.426], [4.531, 5.861, 9.506], [2.518, 0.247, 11.812], [4.122, 1.946, 9.844], [4.968, 6.566, 13.652], [4.367, 3.67, 6.143], [5.286, 9.324, 11.191], [8.698, 8.83, 10.84], [9.471, 9.826, 15.779], [7.222, 3.904, 10.595], [1.021, 7.588, 14.682], [2.022, 5.938, 5.975], [6.277, 7.185, 7.993], [6.243, 10.152, 10.17], [3.202, 4.806, 6.008], [3.911, 0.792, 6.678], [8.727, 9.536, 7.189], [6.422, 2.889, 9.582], [3.847, 7.892, 7.744], [0.097, 6.978, 13.453], [3.892, 2.138, 5.72], [4.679, 3.568, 7.732], [0.535, 7.675, 8.078], [0.061, 2.708, 6.269], [7.872, 3.214, 11.946], [7.195, 4.681, 5.77], [7.486, 8.92, 6.358], [1.434, 8.998, 8.322], [0.747, 5.16, 5.258], [9.114, 7.386, 14.115], [3.81, 9.864, 5.897], [10.406, 7.177, 9.51], [8.145, 0.883, 11.122], [6.173, 9.033, 12.463], [2.961, 1.802, 12.119], [7.202, 4.192, 7.308], [10.064, 4.243, 5.92], [6.538, 6.857, 13.913], [4.737, 5.42, 11.056], [5.148, 2.332, 8.661], [7.341, 6.294, 5.709], [0.371, 0.977, 8.525], [4.228, 2.463, 11.378], [1.958, 0.056, 10.32], [2.702, 7.331, 5.386], [9.688, 4.899, 7.371], [8.979, 2.593, 8.345], [5.714, 4.137, 5.292], [8.758, 6.314, 11.607], [6.307, 5.032, 11.3], [8.302, 4.687, 9.7], [9.943, 1.676, 7.393], [4.455, 6.61, 12.082], [5.21, 1.019, 7.674], [3.984, 10.016, 11.898], [9.466, 0.286, 23.361], [9.366, 4.805, 15.872], [9.423, 1.406, 19.269], [0.717, 2.679, 21.345], [2.469, 4.096, 21.826], [0.716, 1.434, 22.932], [7.722, 6.678, 22.936], [8.261, 3.005, 15.846], [5.968, 4.098, 21.825], [7.626, 2.556, 19.193], [4.071, 7.812, 14.296], [9.464, 5.139, 18.057], [9.934, 2.383, 14.889], [2.786, 7.389, 15.662], [7.877, 1.35, 17.128], [7.728, 7.928, 21.353], [0.334, 7.747, 12.048], [0.718, 5.207, 21.545], [9.469, 9.343, 21.839], [0.72, 7.928, 21.352], [9.406, -0.037, 17.84], [2.643, 1.434, 18.975], [9.472, 7.975, 23.315], [2.468, 7.977, 23.309], [7.718, 1.432, 22.931], [2.466, 2.729, 23.301], [5.903, 1.408, 18.886], [6.038, 0.113, 17.19], [9.467, 2.728, 23.306], [4.217, -0.042, 21.542], [9.527, 3.862, 19.7], [5.976, 8.308, 19.643], [6.003, 3.794, 19.772], [2.446, 3.796, 19.732], [4.319, 2.687, 19.233], [2.303, -0.206, 17.877], [4.22, 5.211, 21.538], [9.513, 6.536, 19.641], [5.965, 2.728, 23.296], [0.589, 6.462, 17.587], [2.466, 9.345, 21.835], [4.054, 8.047, 19.186], [2.473, 5.534, 23.354], [7.637, 9.409, 17.872], [7.72, -0.045, 21.546], [3.713, 7.177, 17.412], [9.471, 9.145, 19.648], [2.359, 9.208, 19.639], [2.467, 0.288, 23.357], [2.449, 5.426, 15.779], [0.716, -0.044, 21.548], [4.215, 2.684, 21.342], [5.967, 9.346, 21.834], [2.522, 2.174, 15.012], [5.969, 5.534, 23.353], [2.469, 6.696, 19.586], [7.724, 2.679, 21.344], [7.72, 5.208, 21.542], [7.896, 7.871, 19.199], [0.703, 7.656, 19.318], [4.216, 1.434, 22.926], [4.221, 6.681, 22.932], [9.468, 5.533, 23.358], [9.469, 4.094, 21.83], [0.596, 9.009, 17.731], [0.72, 6.68, 22.937], [4.321, 9.783, 18.044], [5.97, 7.976, 23.306], [0.669, 3.832, 17.647], [4.219, 7.933, 21.35], [5.965, 0.288, 23.355], [0.754, 2.502, 19.136], [4.434, 3.453, 15.453], [7.883, 3.852, 17.716], [2.595, 9.674, 15.904], [4.54, 5.136, 14.188], [3.949, 4.051, 11.377], [0.126, 5.366, 13.498], [0.847, 4.066, 15.099], [7.538, 0.942, 13.678], [6.91, 3.699, 14.719], [5.046, 1.387, 15.98], [4.104, 0.027, 14.55], [9.806, 7.703, 16.196], [7.53, 9.154, 14.077], [5.865, 9.553, 15.477], [8.273, 6.808, 17.513], [4.146, 3.755, 17.581], [0.746, 0.643, 14.946], [8.031, 5.403, 13.432], [2.518, 5.203, 18.0], [0.689, 1.049, 17.419]]}, "notes_on_the_results": {"known_limit": "Where our DFT code holds a lanthanide's 4f shell in the core, it uses pslibrary's PAW files with an added f projector. That projector was set by agreement with VASP, so a repeat in VASP isn't wholly independent. "}, "run_times": ["melt and quench of 2 cells with the learned potential PET-MAD, 64 runs (164 atoms): 2,476 to 5,236 s each on 4 vCPUs (AMD EPYC, Intel Xeon).", "r²SCAN relaxation in VASP, 128 runs (164 atoms): 1,748 to 6,874 s each on 16 vCPUs (AMD EPYC, Intel Xeon).", "HSE06 single point in VASP, 4 runs (164 atoms): 1,313 to 2,103 s each on 16 vCPUs (AMD EPYC, Intel Xeon)."]}